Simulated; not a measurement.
{"formula": "Sr3Sc2O5Se", "space_group": "P4/mmm", "property": "refractive index and optical absorption", "method": {"name": "r²SCAN by independent particles, moved to HSE06's gap, without excitons, local fields, phonons or spin–orbit coupling", "program": "dft", "known_error": "In our tests on 54 crystals with direct gaps over 1.2 eV, it missed the refractive index measured below the gap by 3% on average, while Abbe numbers were about a quarter too high, and absorption near the edge was often only half the measured."}, "notes": ["The remaining notes are on the crystal's structure and ground state.", "The gap in r²SCAN is typically 20 to 30% too narrow, by our tests."], "caution": "Some of these results are doubtful; see the notes after them.", "structure": {"cell": {"a": 4.089, "c": 10.923}, "sites": [["Sr", "1a", 0, 0, 0], ["Sr", "2g", 0, 0, 0.3407], ["Sc", "2h", 0.5, 0.5, 0.1806], ["O", "1c", 0.5, 0.5, 0], ["O", "4i", 0, 0.5, 0.2038], ["Se", "1d", 0.5, 0.5, 0.5]], "relaxed_in": "r²SCAN", "starting_structure": "a calculated one, made by putting other elements into a structure from the Materials Project or the Crystallography Open Database and relaxing it with the learned potential PET-OMat"}, "values": {"refractive_index_at_long_wavelengths": 2.06, "electronic_permittivity": 4.23, "refractive_index_at_589_nm": 2.12, "refractive_index_at_589_nm_by_polarisation": {"across c": 2.11, "along c": 2.13}, "birefringence_at_long_wavelengths": 0.01, "birefringence_at_589_nm": 0.014, "abbe_number": 25, "onset_of_direct_absorption_at_1_per_μm_eV": 4.49, "onset_above_band_gap_eV": 0.27, "onset_of_direct_absorption_at_10_per_μm_eV": 5.08, "direct_absorption_at_589_nm_per_μm": 0, "efficiency_of_an_ideal_solar_cell_0.5_μm_thick_by_direct_absorption_percent": 0.0}, "ground_state": {"method": "r²SCAN", "program": "dft", "energy_above_hull_meV_per_atom": 27, "magnetic_order": "none"}, "notes_on_the_results": {"notes": ["Every transition is moved up by 0.56 eV, which makes the least direct gap 4.27 eV, as in HSE06. The band gap in HSE06 is 4.22 eV, and without phonons nothing is absorbed between the two.", "The transition across r²SCAN's least direct gap, at Γ, is weak: its Kane energy 2|p|²/m is 0.50 eV, as a mean over polarisations (0.75 across c and 0.00 along c). That is summed over the 2 transitions within about 0.03 eV of the lowest. The first transition at that point whose mean Kane energy is 1 eV or more lies 0.35 eV higher.", "Some polarisation reaches 1 per μm at 4.42 eV, and at 4.60 eV all of them do, a spread of 0.17 eV. By axis, it is first reached at 4.42 eV across c and 4.60 eV along c.", "Up to 11 eV, the mean ε₂, smoothed, has peaks of 6.8 at 5.7 eV, 6.5 at 7.8 eV and 3.9 at 10.3 eV.", "Spin–orbit coupling, which is left out, narrows the band gap by 0.09 eV, and may move the onsets by as much.", "The onsets share the error of HSE06's gap. In our tests on crystals other than halides to which it gave 4 to 6 eV, HSE06 missed 14 measured band gaps by 0.4 eV on average, nearly always too narrow, and 28 edges of absorption by as much, either way."]}, "run_times": {"this_property": ["HSE06 single point with band energies (11 atoms, 36 k-points, bands at 3 k-points): 14 s on 16 vCPUs (AMD EPYC).", "r²SCAN single point with independent-particle optics, 2 runs (11 atoms, 100 k-points): 10 s (1 k-point for the optics, 46 empty bands) and 2.3 min (63 empty bands) on 4 vCPUs (AMD EPYC).", "Together these used 14 vCPU-minutes."]}}